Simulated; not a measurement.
{"formula": "Tl2WCl8", "space_group": "C2/m", "property": "orbital make-up of the electronic states", "method": {"name": "r²SCAN+rVV10, with Löwdin's projections of the states", "program": "our DFT code", "known_error": "In our tests on 61 crystals, our DFT code and VASP agreed within 0.05 eV on a centre and 1 point on a share nine times in ten, but another choice of orbitals often changes a share by 10 to 60% of itself, and typically moves a centre by 0.1 eV, or by 0.3 for an early metal's d and 0.7 for a metal's p."}, "notes": ["Our DFT code projects the states on free atoms' orbitals, made orthogonal by Löwdin's method, and our own script averages over energy, so counts and shares are approximate.", "A shell's centre is the mean energy of the middle 80% of its filled states, over all its element's atoms, and its marks are the means around their 10% and 90% points. Its count includes its share of the bonds, so a formally empty shell has one too.", "Energies are from the valence-band top, and states are counted down to −17 eV. A shell may have gaps between its marks, so its centre is a mean and needn't be a level. Weight in a distant band can pull a mark far out, and the centre too.", "The shares of the highest filled and the lowest empty state are means over any states that are degenerate with them. Those within 0.3 eV can differ, since a flatter band nearby can outweigh that state.", "The rest of the states lies in shells that aren't named, such as most elements' outer s, or in no orbital, as between the atoms. Most metals' empty p shells aren't projected on, so their neighbours' counts and shares take in part of that weight.", "These states are calculated without spin–orbit coupling, which would split Tl 6p and W 5d, and could mix or swap the make-up of the band edges.", "The remaining notes are on the crystal's structure and ground state.", "The ground state's two gaps alone don't show whether spin–orbit coupling has inverted the bands."], "caution": "The crystal's structure or ground state is in some doubt; see the notes after the results.", "structure": {"cell": {"a": 11.86, "b": 9.603, "c": 6.004, "beta": 99.8}, "sites": [["Tl", "4i", 0.3672, 0, 0.2028], ["W", "2a", 0, 0, 0], ["Cl", "4i", 0.1114, 0, 0.3506], ["Cl", "4i", 0.3917, 0, 0.7139], ["Cl", "8j", 0.1176, 0.1674, 0.8868]], "relaxed_in": "r²SCAN+rVV10", "starting_structure": "a calculated one from the Alexandria database"}, "values": {"filled_shells": {"Tl 6s": {"electrons_per_atom": 1.9, "centre_eV": -3.44, "lower_mark_eV": -5.7, "upper_mark_eV": -0.4}, "Tl 6p": {"electrons_per_atom": 0.8, "centre_eV": null, "lower_mark_eV": null, "upper_mark_eV": -1.0}, "W 5d": {"electrons_per_atom": 4.2, "centre_eV": null, "lower_mark_eV": null, "upper_mark_eV": -3.4}, "Cl 3p": {"electrons_per_atom": 5.3, "centre_eV": -3.25, "lower_mark_eV": -5.7, "upper_mark_eV": -1.3}}, "shares_within_0.3_eV_of_the_valence_band_top_percent": {"Cl 3p": 58, "Tl 6s": 30, "W 5d": 7, "Tl 6p": 4, "the rest": 2}, "shares_within_0.3_eV_of_the_conduction_band_bottom_percent": {"W 5d": 60, "Cl 3p": 35, "Tl 6p": 1, "Tl 6s": 1, "the rest": 2}, "shares_of_the_highest_filled_state_percent": {"Cl 3p": 60, "Tl 6s": 35, "Tl 6p": 3, "the rest": 2}, "shares_of_the_lowest_empty_state_percent": {"W 5d": 63, "Cl 3p": 34, "the rest": 3}}, "ground_state": {"method": "r²SCAN+rVV10", "program": "our DFT code", "energy_above_hull_meV_per_atom": 93, "magnetic_order": "none"}, "notes_on_the_results": {"notes": ["Part of Tl 6p lies far down, among the s bands, which pull its lower mark down to −15.2 eV, and can pull its centre too, which comes out at −5.49 eV, so neither is given as a value.", "Part of W 5d lies far down, among the s bands, which pull its lower mark down to −12.4 eV, and can pull its centre too, which comes out at −5.80 eV, so neither is given as a value.", "The remaining notes are on the crystal's structure and ground state.", "In r²SCAN+rVV10, a gap as narrow as this crystal's is often half the real one, or less."]}, "run_times": {"this_property": ["Our DFT code, r²SCAN+rVV10 single point with density of states (11 atoms, 150 k-points, 640-point k-mesh for the density of states): 40 s on 16 vCPUs (Intel Xeon)."]}}